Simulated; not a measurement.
{"step": "CH3C(C)CH* → CH3CC* + CH*", "face": "Mo₃Si(110)", "about": "Part of a network of reactions for the thermal atomic layer deposition of Mo3Si on itself. The slab was cut from the crystal at rev-vdW-DF2's lattice (a = 4.891 Å), and is 6.7 Å thick, with its lowest 44% of atoms held and Si outermost. In rev-vdW-DF2 it had the lowest surface energy of 15 endings of 5 low-index faces that aren't polar, each in its smallest cell, at chemical potentials midway between those of the film's equilibria with its two neighbouring solids. In rev-vdW-DF2's tests of this slab with Cl, CO and an adatom, a finer k-mesh than the energies' moved an energy of adsorption by up to 0.008 eV (0.5%), a wider cell (where the site was the same) by 0.005 eV (0.3%), and more held layers by 0.05 eV (3.1%), where the percentages are of those energies' mean size.", "method": "Plane-wave PAW DFT in our DFT code. rev-vdW-DF2 made the structures and vibrations, from starts that learned potentials proposed, and r²SCAN+rVV10, optB88-vdW and RPBE are single points on those structures. optB88-vdW is close kin to rev-vdW-DF2, so their agreement shows little, and RPBE has no dispersion, so it binds large fragments too weakly. A star marks what is adsorbed. Each fragment is alone in its cell on a clean face, where a film that grows is crowded and rough. Energies are electronic, with no zero-point energy unless they say so. The slab is Mo48Si24, with its lowest 32 atoms held, in a cell of 1.35 nm² by 22.5 Å, with a dipole correction. Its k-mesh is 2×2 shifted for structures and 3×3 shifted for energies, which are extrapolated from a Gaussian smearing of 0.2 eV. Each energy had a search for lower electronic states. rev-vdW-DF2's also tested for a magnet, and the other methods have spin only where it found one. Wavenumbers are with the slab held still, so by the reduced mass the stretch of a bond to one of its atoms is too low, by up to about half where that atom is much the lighter. Reactants and products are each at their lowest found, and apart, from runs that aren't among those timed here. Atoms count as bonded within 1.22 times the sum of their covalent radii plus 0.1 Å, and hollows of different stacking aren't told apart.", "search": "The learned potential PET-MAD began 18 scans and 40 guesses with the bonds half made, and refined the lowest, which it also tried at 24 other places. Another learned potential climbed from 32 copies of the lowest tops. DFT tried 2 of the lowest paths, and a lower one may exist. Moves between sites and conformers are taken to be faster than the step. One calculator jumped between all these structures, which is the likely cause of any warning on its trajectory's energy.", "known_errors": ["Against 15 barriers of small molecules on Ru, Rh, Ir and NiAl, derived from measurements (three are those of functionals that match molecular beams, one of them RPBE), the mean absolute error was 0.41 eV (46% of the mean size) in rev-vdW-DF2, 0.50 (55%) in r²SCAN+rVV10, 0.35 (39%) in optB88-vdW and 0.16 (18%) in RPBE. On average rev-vdW-DF2 put the 7 from the gas 0.56 eV (77%) too low, the 5 splittings on the surface 0.29 eV (31%) too low and the 3 recombinations 0.28 eV (22%) too high. In rev-vdW-DF2, 29 differences between them of over 0.2 eV (0.87 on average) were 58% off, and 86% had the right sign. So rev-vdW-DF2 missed our pass mark (0.2 eV and 25%, with differences under 50% off and 85% right in sign). RPBE met it. Trends between faces are barely tested. No measured case had a halogen, a precursor or a large ligand, or was on Mo or a silicide.", "A random 162 steps were searched again on PET-MAD alone, about three times as hard and from another seed. In rev-vdW-DF2 its top was over 0.1 eV lower (about 14% of a typical barrier) in 24, and that much higher in 11. Only 10 of the lower ones were converged saddles that lead to the products, and those were at most 0.5 eV lower.", "As a test of the program alone, VASP made r²SCAN+rVV10 single points on the same structures for 1099 steps of smaller fragments without spin. Its barriers differed from our DFT code's by a mean 0.004 eV (0.6% of their mean size), and by at most 0.03."], "outcome": "The top is a saddle that was converged on DFT's forces, with a negative curvature along its mode. DFT relaxations from its two sides gave the structures before and after it. Those could stop at 0.05 eV/Å, so either may be a shelf and no true minimum.", "top_above_the_reactants_eV": {"rev-vdW-DF2": 1.57, "r²SCAN+rVV10": 1.71, "optB88-vdW": 1.58, "RPBE": 1.6, "range": "0.14 eV, 9% of their mean size (0.14 eV without RPBE)"}, "reaction_energy_eV": {"rev-vdW-DF2": 1.04, "r²SCAN+rVV10": 1.16, "optB88-vdW": 1.07, "RPBE": 1.07, "range": "0.12 eV, 11% of their mean size (0.12 eV without RPBE)", "signs": "agree"}, "rates": {"about": "By transition-state theory, at kT/h over the highest in free energy of the top and the two sides, with no tunnelling, diffusion or count of equivalent paths. Where two fragments meet, a constant is per site, and is to be multiplied by both coverages. The adsorbate's atoms vibrate harmonically on a rigid slab, with imaginary modes and those under 50 cm⁻¹ raised to that, which understates the entropy of what is loosely bound.", "°C": [200, 300, 400], "forward": {"rev-vdW-DF2_zero_point_change_to_the_top_eV": -0.12, "rev-vdW-DF2_prefactor_over_the_top_at_300_°C_per_s": "1.4e+13", "log10_rate_constant_per_s": {"rev-vdW-DF2": [-2.4, 0.4, 2.4], "r²SCAN+rVV10": [-4.0, -0.9, 1.3], "optB88-vdW": [-2.6, 0.2, 2.2], "RPBE": [-2.8, 0.1, 2.1], "range": [1.6, 1.3, 1.1], "range_without_RPBE": [1.6, 1.3, 1.1]}}, "backward": {"rev-vdW-DF2_zero_point_change_to_the_top_eV": 0.0, "rev-vdW-DF2_prefactor_over_the_top_at_300_°C_per_s": "4.7e+12", "log10_rate_constant_per_s": {"rev-vdW-DF2": [7.0, 8.0, 8.7], "r²SCAN+rVV10": [6.7, 7.8, 8.5], "optB88-vdW": [7.2, 8.2, 8.9], "RPBE": [7.0, 8.0, 8.7], "range": [0.5, 0.4, 0.4], "range_without_RPBE": [0.5, 0.4, 0.4]}}}, "in_rev-vdW-DF2": {"apart": {"CH3C(C)CH*": "C to 2 Mo and 1 Si; C to 1 Mo; C to 1 Mo and 1 Si", "CH*": "C to 2 Mo and 1 Si", "CH3CC*": "C to 2 Mo and 1 Si; C to 1 Mo and 1 Si"}, "along_the_path": {"before": {"eV_against_the_top_on_the_structures_mesh": -0.83, "parting_C2–C3_Å": 1.47, "bonded": "C to 2 Mo and 1 Si (×2); C to 1 Mo"}, "top": {"eV_against_the_top_on_the_structures_mesh": 0.0, "parting_C2–C3_Å": 2.06, "bonded": "C to 2 Mo and 1 Si (×2); C to 1 Mo"}, "after": {"eV_against_the_top_on_the_structures_mesh": -0.47, "parting_C2–C3_Å": 3.04, "bonded": "C to 2 Mo and 1 Si (×2); C to 1 Mo and 1 Si"}}, "at_the_top": {"bonds_to_the_slab_Å": {"C1–Si(s)": [1.88], "C1–Mo(s)": [2.09, 2.38], "C2–Mo(s)": [2.08], "C3–Si(s)": [1.88], "C3–Mo(s)": [2.19, 2.25]}, "own_bonds_Å": {"C1–C2": 1.38, "C3–H4": 1.09, "C2–C5": 1.48, "C5–H6": 1.1, "C5–H7": 1.1, "C5–H8": 1.1}, "bader_charge_e": -2.26, "bader_charges_e": {"C1": -1.07, "C2": -0.23, "C3": -1.18, "H4": 0.08, "C5": 0.05, "H6": 0.03, "H7": 0.04, "H8": 0.03}, "work_function_eV": {"clean": 4.7, "with_it": 4.34}, "d_band_centre_of_the_bonded_atoms_when_clean_eV": -0.28, "largest_move_of_a_slab_atom_Å": 0.24, "wavenumbers_cm-1": "302i 119 162 187 312 339 372 414 460 543 582 633 846 911 961 1029 1338 1375 1407 1421 2914 2969 3019 3056", "structure_Å": "C1 0.00 0.00 1.02; C2 1.15 0.53 1.58; C3 2.76 -0.63 1.03; H4 2.86 -0.84 2.10; C5 1.42 1.14 2.90; H6 1.23 0.43 3.72; H7 0.72 1.99 3.04; H8 2.45 1.52 2.97; Mo(s) -1.35 0.54 -0.49; Mo(s) 1.75 0.79 -0.40; Si(s) 0.14 -1.60 0.02; Mo(s) 2.59 -2.17 -0.54; Si(s) 4.24 -0.05 0.04"}}, "run_times": ["a search for a fragment's poses with the learned potential PET-MAD (80 atoms): 503 s on 16 vCPUs (Intel Xeon).", "a search for a step's saddles with the learned potential PET-MAD (80 atoms): 366 s on 16 vCPUs (AMD EPYC).", "rev-vdW-DF2 search for a saddle and its ends in our DFT code, with the learned potential PET-MAD choosing the steps (80 atoms): 868 s on 16 vCPUs (AMD EPYC).", "rev-vdW-DF2 relaxation of a slab in our DFT code (72 atoms): 31 s on 16 vCPUs (AMD EPYC).", "rev-vdW-DF2 single point on a slab in our DFT code, with a search for lower electronic states, 3 runs (72 to 80 atoms): 19 to 899 s each on 16 vCPUs (AMD EPYC, Intel Xeon).", "r²SCAN+rVV10 single point on a slab in our DFT code, with a search for lower electronic states, 2 runs (72 to 80 atoms): 95 to 147 s each on 16 vCPUs (AMD EPYC).", "optB88-vdW single point on a slab in our DFT code, with a search for lower electronic states, 2 runs (72 to 80 atoms): 30 to 76 s each on 16 vCPUs (AMD EPYC, Intel Xeon).", "RPBE single point on a slab in our DFT code, with a search for lower electronic states, 2 runs (72 to 80 atoms): 39 s each on 16 vCPUs (AMD EPYC).", "searches for saddles and their ends with a learned potential, and not DFT (80 atoms): 20 s on one shared H100.", "rev-vdW-DF2 force constants of an adsorbate by finite differences in our DFT code, 2 runs (80 atoms): 390 to 727 s each on 16 vCPUs (AMD EPYC, Intel Xeon)."]}